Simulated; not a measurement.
{"formula": "Zr2PtGe2", "space_group": "P4/mbm", "property": "orbital make-up of the electronic states", "method": {"name": "r²SCAN, with Löwdin's projections of the states", "program": "our DFT code", "known_error": "In our tests on 61 crystals, our DFT code and VASP agreed within 0.05 eV on a centre and 1 point on a share nine times in ten, but another choice of orbitals often changes a share by 10 to 60% of itself, and typically moves a centre by 0.1 eV, or by 0.3 for an early metal's d and 0.7 for a metal's p."}, "notes": ["Our DFT code projects the states on free atoms' orbitals, made orthogonal by Löwdin's method, and our own script averages over energy, so counts and shares are approximate.", "A shell's centre is the mean energy of the middle 80% of its filled states, over all its element's atoms, and its marks are the means around their 10% and 90% points. Its count includes its share of the bonds, so a formally empty shell has one too.", "Energies are from the Fermi level, and states are counted down to −12 eV, or −17 for Zr 4d, Ge 4s and Ge 4p. A shell may have gaps between its marks, so its centre is a mean and needn't be a level. Weight in a distant band can pull a mark far out, and the centre too.", "Densities of states are of both spins, and are converged to about 5%, except beside narrow peaks and in dips. Those at the Fermi level are averaged over about 0.1 eV, so beside a steep edge they take in its tail.", "The rest of the states lies in shells that aren't named, such as most elements' outer s, or in no orbital, as between the atoms. Most metals' empty p shells aren't projected on, so their neighbours' counts and shares take in part of that weight.", "These states are calculated without spin–orbit coupling, which would split Pt 5d."], "structure": {"cell": {"a": 6.565, "c": 4.127}, "sites": [["Zr", "4g", 0.1718, 0.6718, 0], ["Pt", "2b", 0, 0, 0.5], ["Ge", "4h", 0.3667, 0.8667, 0.5]], "relaxed_in": "r²SCAN", "starting_structure": "a calculated one from the Open Quantum Materials Database"}, "values": {"filled_shells": {"Zr 4d": {"electrons_per_atom": 3.1, "centre_eV": -2.7, "lower_mark_eV": -7.0, "upper_mark_eV": -0.5}, "Pt 5d": {"electrons_per_atom": 8.9, "centre_eV": -4.16, "lower_mark_eV": -5.8, "upper_mark_eV": -2.1}, "Ge 4s": {"electrons_per_atom": 1.3, "centre_eV": -10.04, "lower_mark_eV": -11.9, "upper_mark_eV": -5.4}, "Ge 4p": {"electrons_per_atom": 2.9, "centre_eV": -4.27, "lower_mark_eV": -7.4, "upper_mark_eV": -1.8}}, "states_at_the_fermi_level_per_eV_per_atom": 0.57, "mean_states_per_eV_per_atom_in_ranges_from_the_fermi_level": {"−1.5 to 0 eV": 0.45, "−0.3 to 0 eV": 0.3, "0 to 0.3 eV": 0.52, "0 to 1.5 eV": 0.62}, "shares_at_the_fermi_level_percent": {"Zr 4d": 73, "Pt 5d": 15, "Ge 4p": 8, "the rest": 4}, "states_at_the_fermi_level_per_eV_per_atom_of_its_element": {"Zr 4d": 1.03, "Pt 5d": 0.42, "Ge 4s": 0.006, "Ge 4p": 0.11}}, "ground_state": {"method": "r²SCAN", "program": "our DFT code", "energy_above_hull_meV_per_atom": 129, "magnetic_order": "none"}, "notes_on_the_results": {"notes": ["Within 1.5 eV of the Fermi level the density of states, per eV and atom and averaged over about 0.1 eV, is highest (0.76) at +1.10 eV. Within 1.5 eV of the Fermi level it is lowest (0.23) at −0.20 eV."]}, "run_times": {"this_property": ["Our DFT code, r²SCAN single point with density of states (10 atoms, 324 k-points, 1,600-point k-mesh for the density of states): 25 s on 16 vCPUs (Intel Xeon)."]}}